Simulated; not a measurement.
{"formula": "Ta3O6N", "space_group": "Cm", "property": "Seebeck coefficient against doping and temperature", "of": {"carriers": "electrons"}, "method": {"name": "Boltzmann equation at a constant relaxation time, on r²SCAN's bands with spin–orbit coupling", "program": "The DFT code and BoltzTraP2 26.3.1", "known_error": "In our only tests with gaps over 1 eV in r²SCAN, on three oxides and TiCoSb, whose gaps reach 2.2 eV, it fell short of all 14 measured coefficients, typically by a third. Our checks add no k-points between the lines that a note describes, so a value can occasionally be off by several times what they show, above all where many bands cross near an edge, as in a supercell."}, "notes": ["Each mass is that of one parabolic band with as many electrons and the same conductivity or Seebeck coefficient.", "While one sign of carrier conducts, the coefficient depends on how the relaxation time changes with energy, and not on its length. The second set of values has scattering in proportion to the density of states, which in doped crystals missed measurements by more, nearly always falling short, and sometimes had the wrong sign.", "The highest power factor is sought among the dopings of 10¹⁷ to 10²¹ per cm³ that give the coefficient the carriers' own sign, and leave the Fermi level within 0.5 eV of the gap.", "Doping only moves the Fermi level in the static crystal's bands, which is crude at 10²¹ per cm³. Phonon drag and polarons are left out, and whether the crystal can be so doped or so heated isn't calculated.", "The remaining notes are on the crystal's structure and ground state.", "The gap in r²SCAN is typically 20 to 30% too narrow, by our tests."], "caution": "Some of these results are doubtful; see the notes after them.", "structure": {"cell": {"a": 20.724, "b": 3.855, "c": 11.924, "beta": 120}, "sites": [["Ta", "2a", 0, 0, 0], ["Ta", "2a", 0.0238, 0, 0.7457], ["Ta", "2a", 0.1027, 0, 0.3717], ["Ta", "2a", 0.2098, 0, 0.7411], ["Ta", "2a", 0.6284, 0, 0.0036], ["Ta", "2a", 0.7354, 0, 0.3705], ["Ta", "2a", 0.8113, 0, 0.0002], ["Ta", "2a", 0.8391, 0, 0.7391], ["Ta", "2a", 0.9199, 0, 0.373], ["O", "2a", 0.0184, 0, 0.3846], ["O", "2a", 0.0474, 0, 0.1844], ["O", "2a", 0.1269, 0, 0.7587], ["O", "2a", 0.1661, 0, 0.5629], ["O", "2a", 0.2104, 0, 0.37], ["O", "2a", 0.2946, 0, 0.9596], ["O", "2a", 0.3216, 0, 0.7477], ["O", "2a", 0.4187, 0, 0.3721], ["O", "2a", 0.5175, 0, 0.0019], ["O", "2a", 0.5477, 0, 0.7915], ["O", "2a", 0.6287, 0, 0.3742], ["O", "2a", 0.6715, 0, 0.1816], ["O", "2a", 0.7153, 0, 0.9959], ["O", "2a", 0.7904, 0, 0.559], ["O", "2a", 0.8199, 0, 0.3586], ["O", "2a", 0.8718, 0, 0.1776], ["O", "2a", 0.8957, 0, 0.9591], ["O", "2a", 0.9689, 0, 0.5671], ["N", "2a", 0.0923, 0, 0.969], ["N", "2a", 0.7481, 0, 0.7832], ["N", "2a", 0.9438, 0, 0.7915]], "relaxed_in": "r²SCAN", "starting_structure": "a calculated one from the Materials Project"}, "values": {"net_doping_per_cm3": [1e+18, 1e+19, 1e+20, 1e+21], "seebeck_coefficient_microvolt_per_K": {"300 K": [-510, -314, -136, -11], "600 K": [-592, -394, -201, -34], "900 K": [-633, -435, -238, -65]}, "seebeck_coefficient_with_scattering_by_density_of_states_microvolt_per_K": {"300 K": [-458, -263, -91, -3], "600 K": [-553, -356, -172, -9], "900 K": [-605, -407, -216, -26]}, "seebeck_coefficient_by_axis_microvolt_per_K": {"best conducting": {"300 K": [-519, -323, -147, -12], "600 K": [-608, -410, -217, -36], "900 K": [-647, -449, -252, -67]}, "second": {"300 K": [-494, -298, -113, 23], "600 K": [-552, -354, -155, 13], "900 K": [-583, -384, -184, -23]}, "third": {"300 K": [-494, -296, -108, 8], "600 K": [-550, -351, -152, -46], "900 K": [-589, -390, -193, -100]}}, "conductivity_over_relaxation_time_1e18_per_ohm_m_s": {"300 K": [0.03, 0.3, 2.8, 17], "600 K": [0.026, 0.26, 2.5, 16], "900 K": [0.022, 0.22, 2.1, 14]}, "conductivity_over_relaxation_time_by_axis_1e18_per_ohm_m_s": {"best conducting": {"300 K": [0.058, 0.58, 5.7, 48], "600 K": [0.055, 0.55, 5.5, 44], "900 K": [0.052, 0.51, 5.1, 39]}, "second": {"300 K": [0.024, 0.23, 2.0, 2.1], "600 K": [0.017, 0.16, 1.4, 2.7], "900 K": [0.012, 0.11, 1.0, 3.1]}, "third": {"300 K": [0.0084, 0.083, 0.72, 0.82], "600 K": [0.0057, 0.056, 0.49, 1.1], "900 K": [0.004, 0.04, 0.35, 1.4]}}, "fermi_level_above_the_conduction_band_bottom_eV": {"300 K": [-0.09, -0.03, 0.06, 0.31], "600 K": [-0.24, -0.12, 0.02, 0.29], "900 K": [-0.4, -0.22, -0.03, 0.26]}, "conductivity_mass_in_electron_masses": {"300 K": [0.94, 0.95, 1.0, 1.7], "600 K": [1.1, 1.1, 1.1, 1.8], "900 K": [1.3, 1.3, 1.3, 2.0]}, "seebeck_mass_in_electron_masses": {"300 K": [1.1, 1.1, 1.1, 0.35], "600 K": [1.1, 1.1, 1.0, 0.56], "900 K": [0.98, 0.98, 0.95, 0.74]}, "highest_power_factor_over_relaxation_time_1e10_W_per_m_K2_s": {"300 K": 5.2, "600 K": 10, "900 K": 13}, "doping_at_that_power_factor_per_cm3": {"300 K": 9e+19, "600 K": 1e+20, "900 K": 2e+20}, "seebeck_coefficient_at_that_power_factor_microvolt_per_K": {"300 K": -146, "600 K": -170, "900 K": -178}, "gap_of_these_bands_eV": 2.49}, "ground_state": {"method": "r²SCAN", "program": "dft", "energy_above_hull_meV_per_atom": 9, "magnetic_order": "none"}, "notes_on_the_results": {"notes": ["The bands have a gap of 2.49 eV, against a gap of 2.51 eV without spin–orbit coupling.", "Within 0.3 eV of their bottom, the conduction bands have minima at Γ (one valley).", "The sums count the calculated bands' states within 1.2 eV of the band edges, with BoltzTraP2's limit on the Fermi function's argument (fd._FD_XMAX) set to 60. For the second set, our script finds the mean squared velocity at each energy in bins of 0.005 meV, on up to eight randomly shifted k-meshes.", "BoltzTraP2 interpolated the bands from 1,108 k-points that symmetry leaves distinct, and misses further points near the edges by about 1 meV. The crystal's lattice planes lie up to 10.3 Å apart, so each k-point near a band edge was put on a line of 16 across the zone, at right angles to those planes. As a check, the sums were repeated with lines of half as many, and with a Fourier series that is smoother from one line to the next, each time with other random shifts. That changes the given tables of Seebeck coefficients and conductivities by 1% or less, with a coefficient's size taken as at least 86 μV/K and at most 500.", "The values without an axis are for grains of all orientations side by side. In so low a symmetry the axes are the conductivity's principal ones, which are found anew at each doping and temperature. It can conduct under 5% as well along the second and along the third as it does at best, so the coefficient there is of little use."]}, "run_times": {"this_property": ["r²SCAN+SOC single point with band energies, 3 runs (30 atoms, 24 k-points): from 32 s (bands at 14 k-points) to 2.4 min (bands at 107 k-points) on 16 vCPUs (AMD EPYC), summing to 4.0 min.", "r²SCAN+SOC single point with band energies, 7 runs (30 atoms, 24 k-points): from 4.4 min to 13 min (both of those: bands at 143 k-points) on 16 vCPUs (Intel Xeon), summing to 61 min.", "BoltzTraP2, band interpolation and Boltzmann transport, 3 runs (30 atoms, 34 bands): from 37 s (564 irreducible k-points) to 48 s (1,108 irreducible k-points) on 4 vCPUs (AMD EPYC), summing to 2.1 min.", "BoltzTraP2, band interpolation and search for valleys (30 atoms, 34 bands, 114 irreducible k-points): 4 s on 4 vCPUs (AMD EPYC).", "Together these used 18 vCPU-hours."]}}